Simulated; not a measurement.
{"series": "one dangling bond's passivants (at H99, a dangling bond on Ge, backed by two Ge and one O) in a stack of GeO₂ on Ge(001), by the passivant", "what_changes": "the passivant", "about": "These values are gathered from the members' own records, and the series may have further members that aren't given here. A pair of members is compared in the methods that have both. The methods disagree on it if two put it in opposite orders, each by more than any stated margin, and it's otherwise too close to tell if one is within that margin. Signs are counted likewise. A percentage is null where the mean size is within the margin. Agreement between methods doesn't show that they're right.", "quantities": [{"quantity": "the energy that passivation takes up, in eV, with atoms exchanged with their elements and the Fermi level at mid-gap in Ge", "methods_and_checks": ["Plane-wave PAW DFT, with waves that fade out about a cutoff of 510 eV and end at 561, the one k-point (¼, ¼, ¼) and 0.01 eV of Gaussian smearing. The meta-GGA r²SCAN and the screened hybrid HSE06 each relaxed all the atoms, at a fixed lattice. The learned potential PET-MAD proposed the forms. Each defect is in its lowest held charge, and a group such as OH is whole unless a note says otherwise. A layer's band edges are calculated apart, in the same functional on a k-mesh, and lined up by the potential at its inner atoms. They are the bulk material's, and lack a thin layer's confinement, though a monolayer's are those of the lone sheet. A crystal's have r²SCAN's shift from spin–orbit coupling, which nothing else has, and a glass's lie in the tails of its bands. Against 10 measured activation energies of H₂'s reaction with dangling bonds and of the H's loss, with zero-point terms, HSE06 was 0.35 eV off on average (16% of their size). That missed our marks, but beat predicting no change between like cases. The others' mean misses were: HISS 0.36 eV (17%), r²SCAN 0.39 eV (18%). At the Si and Ge of a channel, its barriers counted from H₂ in the gas were on average 0.33 eV too low (21%), and its energies to free an H atom 0.48 eV too high (18%). Some of the measured barriers count from H₂ dissolved in the oxide, which could move that first error by 0.1 eV (6%) either way. Those are all in Si, SiGe, SiC or SiO₂, and no other material's, passivant's or step's energy was checked. r²SCAN's anharmonic X–H stretches were on average 2.6% from 12 measured ones, some of them on free surfaces. That failed our check, as it did no better between like cases than predicting no change. Against 10 measured levels of dangling bonds at Si and SiC under SiO₂, HSE06 was 0.58 eV off on average (28% of the gap). That failed our check, as it did no better between like cases than predicting no change. On Si its +1/0 levels were on average 0.31 eV too low (28%), and its 0/−1 levels 0.13 eV too high (12%). On SiC those of a C adatom over a second-layer C, which may not be the measured centre, were 2.01 eV too high (62%). Against 46 measured levels of main-group defects in bulk crystals, placed in the middle of such stacks' channels, HSE06 gave a value for 43, and was 0.13 eV off on average (7% of the gap). That missed our marks, but beat predicting no change between like cases. Against 24 measured levels of transition metals placed likewise, HSE06 was 0.18 eV off on average (13% of the gap). That passed our check. Against 9 measured levels in insulators, which are less surely assigned, HSE06 gave a value for 7, and was 0.54 eV off on average (8% of the insulator's calculated gap), mostly too low. That missed our marks, but beat predicting no change between like cases. Against 36 measured valence offsets at insulators, HSE06 was 0.73 eV off on average (36% of their size), mostly too low. That missed our marks, but beat predicting no change between like cases. HSE06's isotropic hyperfine couplings were a median of 22% from 9 measured ones. That missed our marks, but beat predicting no change between like cases. For GeO₂ on Ge(001), the HSE06 barrier for holes from Ge into amorphous GeO₂, as a mean over its interfaces, is 0.64 eV (16%) under the median of 3 laboratories' measurements, which span 0.9 eV. "], "members": [{"member": "Al in place of the Ge", "note": "At mid-gap HSE06 has the charge −1 when bare, and −2 with the passivant. With the passivant: In HSE06's charge −1 and −2 every held start rebonded, so that the defect left the site at which it was made, or spread into the glass. A level to a charge that stayed includes that rearrangement, which needn't be undone when the carrier returns. With the passivant: In r²SCAN charge 0 lies 0.46 eV lower, by its relaxation alone, once the defect has moved to a site nearby, which isn't counted here. With the passivant: In charge −1 the atoms ended in different forms in HSE06 and r²SCAN, so part of their difference is one of structure. With the passivant: In HSE06's charge −1 the unpaired carrier is diffuse, with 45% of its spin near the defect and at most 11% on any atom, and the level −1/−2 lies near or past a band edge. So that may be a shallow state which this small cell confines, and whose depth it can't give.", "HSE06": -2.55, "HISS": -2.74, "r²SCAN": -2.66}, {"member": "As in place of the Ge", "note": "At mid-gap HSE06 has the charge −1 when bare, and 0 with the passivant.", "HSE06": -0.41, "HISS": -0.53, "r²SCAN": -0.34}, {"member": "B in place of the Ge", "note": "At mid-gap HSE06 has the charge −1 when bare, and 0 with the passivant.", "HSE06": -0.74, "HISS": -0.81, "r²SCAN": -0.66}, {"member": "Br", "note": "At mid-gap HSE06 has the charge −1 when bare, and 0 with the passivant. The stack was built round an H atom at this site, so a larger passivant may have less room than one that was there as the insulator grew.", "HSE06": -0.62, "HISS": -0.89, "r²SCAN": -0.86}, {"member": "Cl", "note": "At mid-gap HSE06 has the charge −1 when bare, and 0 with the passivant. The stack was built round an H atom at this site, so a larger passivant may have less room than one that was there as the insulator grew.", "HSE06": -1.25, "HISS": -1.52, "r²SCAN": -1.46}, {"member": "F", "note": "At mid-gap HSE06 has the charge −1 when bare, and 0 with the passivant. The stack was built round an H atom at this site, so a larger passivant may have less room than one that was there as the insulator grew.", "HSE06": -3.66, "HISS": -4.0, "r²SCAN": -3.76}, {"member": "H", "note": "At mid-gap HSE06 has the charge −1 when bare, and 0 with the passivant.", "HSE06": -0.6, "HISS": -0.8, "r²SCAN": -0.56}, {"member": "NH₂", "note": "At mid-gap HSE06 has the charge −1 when bare, and 0 with the passivant. The stack was built round an H atom at this site, so a larger passivant may have less room than one that was there as the insulator grew. In HSE06 the passivant isn't only a cap, as it also bonds to other atoms: in charge 0, Ge126. Such a charge's energies aren't those of one bond.", "HSE06": -1.73, "HISS": -2.05, "r²SCAN": -1.81}, {"member": "O", "note": "At mid-gap HSE06 has the charge −1 when bare, and −1 with the passivant. The stack was built round an H atom at this site, so a larger passivant may have less room than one that was there as the insulator grew. In HSE06 the passivant isn't only a cap, as it also bonds to other atoms: in charge +1, 0 and −1, Ge126. Such a charge's energies aren't those of one bond. With the passivant: In HSE06 these atoms have left their sites in the clean stack, by up to 2.4 Å: in charge +1 and 0, O145. The energies and levels of such a charge include that rearrangement.", "HSE06": -2.21, "HISS": -2.41, "r²SCAN": -2.41}, {"member": "OH", "note": "At mid-gap HSE06 has the charge −1 when bare, and 0 with the passivant. The stack was built round an H atom at this site, so a larger passivant may have less room than one that was there as the insulator grew. In HSE06 the passivant isn't only a cap, as it also bonds to other atoms: in charge 0, Ge126. Such a charge's energies aren't those of one bond.", "HSE06": -3.23, "HISS": -3.56, "r²SCAN": -3.34}, {"member": "P in place of the Ge", "note": "At mid-gap HSE06 has the charge −1 when bare, and 0 with the passivant.", "HSE06": -0.63, "HISS": -0.72, "r²SCAN": -0.54}, {"member": "Sb in place of the Ge", "note": "At mid-gap HSE06 has the charge −1 when bare, and 0 with the passivant.", "HSE06": -0.37, "HISS": -0.53, "r²SCAN": -0.4}], "agreement": {"margin": 0.05, "all methods": {"on_each_member's_sign": {"agree": 12, "disagree": 0}, "on_each_pair's_order": {"agree": 60, "disagree": 1, "too_close_to_tell": 5}}, "HISS against HSE06": {"on_each_member's_sign": {"agree": 12, "disagree": 0}, "on_each_pair's_order": {"agree": 60, "disagree": 1, "too_close_to_tell": 5}, "mean_difference": -0.213, "mean_absolute_difference_as_percent_of_the_mean_size": 14.2, "mean_absolute_difference_in_changes_between_members_as_percent_of_their_mean_size": 8.4}, "r²SCAN against HSE06": {"on_each_member's_sign": {"agree": 12, "disagree": 0}, "on_each_pair's_order": {"agree": 61, "disagree": 1, "too_close_to_tell": 4}, "mean_difference": -0.0667, "mean_absolute_difference_as_percent_of_the_mean_size": 7.6, "mean_absolute_difference_in_changes_between_members_as_percent_of_their_mean_size": 10.5}}}, {"quantity": "the level 0/−1 with the passivant, in eV over the valence edge of Ge", "methods_and_checks": ["Plane-wave PAW DFT, with waves that fade out about a cutoff of 510 eV and end at 561, the one k-point (¼, ¼, ¼) and 0.01 eV of Gaussian smearing. The meta-GGA r²SCAN and the screened hybrid HSE06 each relaxed all the atoms, at a fixed lattice. The learned potential PET-MAD proposed the forms. Each defect is in its lowest held charge, and a group such as OH is whole unless a note says otherwise. A layer's band edges are calculated apart, in the same functional on a k-mesh, and lined up by the potential at its inner atoms. They are the bulk material's, and lack a thin layer's confinement, though a monolayer's are those of the lone sheet. A crystal's have r²SCAN's shift from spin–orbit coupling, which nothing else has, and a glass's lie in the tails of its bands. Against 10 measured activation energies of H₂'s reaction with dangling bonds and of the H's loss, with zero-point terms, HSE06 was 0.35 eV off on average (16% of their size). That missed our marks, but beat predicting no change between like cases. The others' mean misses were: HISS 0.36 eV (17%), r²SCAN 0.39 eV (18%). At the Si and Ge of a channel, its barriers counted from H₂ in the gas were on average 0.33 eV too low (21%), and its energies to free an H atom 0.48 eV too high (18%). Some of the measured barriers count from H₂ dissolved in the oxide, which could move that first error by 0.1 eV (6%) either way. Those are all in Si, SiGe, SiC or SiO₂, and no other material's, passivant's or step's energy was checked. r²SCAN's anharmonic X–H stretches were on average 2.6% from 12 measured ones, some of them on free surfaces. That failed our check, as it did no better between like cases than predicting no change. Against 10 measured levels of dangling bonds at Si and SiC under SiO₂, HSE06 was 0.58 eV off on average (28% of the gap). That failed our check, as it did no better between like cases than predicting no change. On Si its +1/0 levels were on average 0.31 eV too low (28%), and its 0/−1 levels 0.13 eV too high (12%). On SiC those of a C adatom over a second-layer C, which may not be the measured centre, were 2.01 eV too high (62%). Against 46 measured levels of main-group defects in bulk crystals, placed in the middle of such stacks' channels, HSE06 gave a value for 43, and was 0.13 eV off on average (7% of the gap). That missed our marks, but beat predicting no change between like cases. Against 24 measured levels of transition metals placed likewise, HSE06 was 0.18 eV off on average (13% of the gap). That passed our check. Against 9 measured levels in insulators, which are less surely assigned, HSE06 gave a value for 7, and was 0.54 eV off on average (8% of the insulator's calculated gap), mostly too low. That missed our marks, but beat predicting no change between like cases. Against 36 measured valence offsets at insulators, HSE06 was 0.73 eV off on average (36% of their size), mostly too low. That missed our marks, but beat predicting no change between like cases. HSE06's isotropic hyperfine couplings were a median of 22% from 9 measured ones. That missed our marks, but beat predicting no change between like cases. For GeO₂ on Ge(001), the HSE06 barrier for holes from Ge into amorphous GeO₂, as a mean over its interfaces, is 0.64 eV (16%) under the median of 3 laboratories' measurements, which span 0.9 eV. "], "members": [{"member": "Al in place of the Ge", "note": "With the passivant: In HSE06's charge −1 and −2 every held start rebonded, so that the defect left the site at which it was made, or spread into the glass. A level to a charge that stayed includes that rearrangement, which needn't be undone when the carrier returns. With the passivant: In r²SCAN charge 0 lies 0.46 eV lower, by its relaxation alone, once the defect has moved to a site nearby, which isn't counted here. With the passivant: In charge −1 the atoms ended in different forms in HSE06 and r²SCAN, so part of their difference is one of structure. With the passivant: In HSE06's charge −1 the unpaired carrier is diffuse, with 45% of its spin near the defect and at most 11% on any atom, and the level −1/−2 lies near or past a band edge. So that may be a shallow state which this small cell confines, and whose depth it can't give.", "HSE06": -0.26, "HISS": -0.02, "r²SCAN": 0.34}, {"member": "O", "note": "In HSE06 these two charges are never the lowest together. The stack was built round an H atom at this site, so a larger passivant may have less room than one that was there as the insulator grew. In HSE06 the passivant isn't only a cap, as it also bonds to other atoms: in charge +1, 0 and −1, Ge126. Such a charge's energies aren't those of one bond. With the passivant: In HSE06 these atoms have left their sites in the clean stack, by up to 2.4 Å: in charge +1 and 0, O145. The energies and levels of such a charge include that rearrangement.", "HSE06": -0.03, "HISS": 0.27, "TASK": -0.18, "r²SCAN": -0.26}], "agreement": {"margin": 0.05, "HISS against HSE06": {"on_each_member's_sign": {"agree": 0, "disagree": 0, "too_close_to_tell": 2}, "on_each_pair's_order": {"agree": 1, "disagree": 0}, "mean_difference": 0.27, "mean_absolute_difference_as_percent_of_the_mean_size": 186.2, "mean_absolute_difference_in_changes_between_members_as_percent_of_their_mean_size": 26.1}, "r²SCAN against HSE06": {"on_each_member's_sign": {"agree": 0, "disagree": 1, "too_close_to_tell": 1}, "on_each_pair's_order": {"agree": 0, "disagree": 1}, "mean_difference": 0.185, "mean_absolute_difference_as_percent_of_the_mean_size": 286.2, "mean_absolute_difference_in_changes_between_members_as_percent_of_their_mean_size": 360.9}}}, {"quantity": "the binding energy against the free atoms or radicals, in eV, with the Fermi level at mid-gap in Ge", "methods_and_checks": ["Plane-wave PAW DFT, with waves that fade out about a cutoff of 510 eV and end at 561, the one k-point (¼, ¼, ¼) and 0.01 eV of Gaussian smearing. The meta-GGA r²SCAN and the screened hybrid HSE06 each relaxed all the atoms, at a fixed lattice. The learned potential PET-MAD proposed the forms. Each defect is in its lowest held charge, and a group such as OH is whole unless a note says otherwise. A layer's band edges are calculated apart, in the same functional on a k-mesh, and lined up by the potential at its inner atoms. They are the bulk material's, and lack a thin layer's confinement, though a monolayer's are those of the lone sheet. A crystal's have r²SCAN's shift from spin–orbit coupling, which nothing else has, and a glass's lie in the tails of its bands. Against 10 measured activation energies of H₂'s reaction with dangling bonds and of the H's loss, with zero-point terms, HSE06 was 0.35 eV off on average (16% of their size). That missed our marks, but beat predicting no change between like cases. The others' mean misses were: HISS 0.36 eV (17%), r²SCAN 0.39 eV (18%). At the Si and Ge of a channel, its barriers counted from H₂ in the gas were on average 0.33 eV too low (21%), and its energies to free an H atom 0.48 eV too high (18%). Some of the measured barriers count from H₂ dissolved in the oxide, which could move that first error by 0.1 eV (6%) either way. Those are all in Si, SiGe, SiC or SiO₂, and no other material's, passivant's or step's energy was checked. r²SCAN's anharmonic X–H stretches were on average 2.6% from 12 measured ones, some of them on free surfaces. That failed our check, as it did no better between like cases than predicting no change. Against 10 measured levels of dangling bonds at Si and SiC under SiO₂, HSE06 was 0.58 eV off on average (28% of the gap). That failed our check, as it did no better between like cases than predicting no change. On Si its +1/0 levels were on average 0.31 eV too low (28%), and its 0/−1 levels 0.13 eV too high (12%). On SiC those of a C adatom over a second-layer C, which may not be the measured centre, were 2.01 eV too high (62%). Against 46 measured levels of main-group defects in bulk crystals, placed in the middle of such stacks' channels, HSE06 gave a value for 43, and was 0.13 eV off on average (7% of the gap). That missed our marks, but beat predicting no change between like cases. Against 24 measured levels of transition metals placed likewise, HSE06 was 0.18 eV off on average (13% of the gap). That passed our check. Against 9 measured levels in insulators, which are less surely assigned, HSE06 gave a value for 7, and was 0.54 eV off on average (8% of the insulator's calculated gap), mostly too low. That missed our marks, but beat predicting no change between like cases. Against 36 measured valence offsets at insulators, HSE06 was 0.73 eV off on average (36% of their size), mostly too low. That missed our marks, but beat predicting no change between like cases. HSE06's isotropic hyperfine couplings were a median of 22% from 9 measured ones. That missed our marks, but beat predicting no change between like cases. For GeO₂ on Ge(001), the HSE06 barrier for holes from Ge into amorphous GeO₂, as a mean over its interfaces, is 0.64 eV (16%) under the median of 3 laboratories' measurements, which span 0.9 eV. "], "members": [{"member": "Br", "note": "At mid-gap HSE06 has the charge −1 when bare, and 0 with the passivant. The stack was built round an H atom at this site, so a larger passivant may have less room than one that was there as the insulator grew.", "HSE06": 1.76, "HISS": 1.95, "r²SCAN": 2.01}, {"member": "Cl", "note": "At mid-gap HSE06 has the charge −1 when bare, and 0 with the passivant. The stack was built round an H atom at this site, so a larger passivant may have less room than one that was there as the insulator grew.", "HSE06": 2.55, "HISS": 2.72, "r²SCAN": 2.75}, {"member": "F", "note": "At mid-gap HSE06 has the charge −1 when bare, and 0 with the passivant. The stack was built round an H atom at this site, so a larger passivant may have less room than one that was there as the insulator grew.", "HSE06": 4.44, "HISS": 4.65, "r²SCAN": 4.62}, {"member": "H", "note": "At mid-gap HSE06 has the charge −1 when bare, and 0 with the passivant.", "HSE06": 2.87, "HISS": 3.07, "r²SCAN": 2.89}, {"member": "NH₂", "note": "At mid-gap HSE06 has the charge −1 when bare, and 0 with the passivant. The stack was built round an H atom at this site, so a larger passivant may have less room than one that was there as the insulator grew. In HSE06 the passivant isn't only a cap, as it also bonds to other atoms: in charge 0, Ge126. Such a charge's energies aren't those of one bond.", "HSE06": 3.21, "HISS": 3.4, "r²SCAN": 3.3}, {"member": "O", "note": "At mid-gap HSE06 has the charge −1 when bare, and −1 with the passivant. The stack was built round an H atom at this site, so a larger passivant may have less room than one that was there as the insulator grew. In HSE06 the passivant isn't only a cap, as it also bonds to other atoms: in charge +1, 0 and −1, Ge126. Such a charge's energies aren't those of one bond. With the passivant: In HSE06 these atoms have left their sites in the clean stack, by up to 2.4 Å: in charge +1 and 0, O145. The energies and levels of such a charge include that rearrangement.", "HSE06": 4.92, "HISS": 4.94, "r²SCAN": 5.23}, {"member": "OH", "note": "At mid-gap HSE06 has the charge −1 when bare, and 0 with the passivant. The stack was built round an H atom at this site, so a larger passivant may have less room than one that was there as the insulator grew. In HSE06 the passivant isn't only a cap, as it also bonds to other atoms: in charge 0, Ge126. Such a charge's energies aren't those of one bond.", "HSE06": 3.62, "HISS": 3.79, "r²SCAN": 3.79}], "agreement": {"margin": 0.05, "all methods": {"on_each_member's_sign": {"agree": 7, "disagree": 0}, "on_each_pair's_order": {"agree": 21, "disagree": 0}}, "HISS against HSE06": {"on_each_member's_sign": {"agree": 7, "disagree": 0}, "on_each_pair's_order": {"agree": 21, "disagree": 0}, "mean_difference": 0.164, "mean_absolute_difference_as_percent_of_the_mean_size": 4.9, "mean_absolute_difference_in_changes_between_members_as_percent_of_their_mean_size": 4.6}, "r²SCAN against HSE06": {"on_each_member's_sign": {"agree": 7, "disagree": 0}, "on_each_pair's_order": {"agree": 21, "disagree": 0}, "mean_difference": 0.174, "mean_absolute_difference_as_percent_of_the_mean_size": 5.2, "mean_absolute_difference_in_changes_between_members_as_percent_of_their_mean_size": 8.7}}}, {"quantity": "the level +1/0 with the passivant, in eV over the valence edge of Ge", "methods_and_checks": ["Plane-wave PAW DFT, with waves that fade out about a cutoff of 510 eV and end at 561, the one k-point (¼, ¼, ¼) and 0.01 eV of Gaussian smearing. The meta-GGA r²SCAN and the screened hybrid HSE06 each relaxed all the atoms, at a fixed lattice. The learned potential PET-MAD proposed the forms. Each defect is in its lowest held charge, and a group such as OH is whole unless a note says otherwise. A layer's band edges are calculated apart, in the same functional on a k-mesh, and lined up by the potential at its inner atoms. They are the bulk material's, and lack a thin layer's confinement, though a monolayer's are those of the lone sheet. A crystal's have r²SCAN's shift from spin–orbit coupling, which nothing else has, and a glass's lie in the tails of its bands. Against 10 measured activation energies of H₂'s reaction with dangling bonds and of the H's loss, with zero-point terms, HSE06 was 0.35 eV off on average (16% of their size). That missed our marks, but beat predicting no change between like cases. The others' mean misses were: HISS 0.36 eV (17%), r²SCAN 0.39 eV (18%). At the Si and Ge of a channel, its barriers counted from H₂ in the gas were on average 0.33 eV too low (21%), and its energies to free an H atom 0.48 eV too high (18%). Some of the measured barriers count from H₂ dissolved in the oxide, which could move that first error by 0.1 eV (6%) either way. Those are all in Si, SiGe, SiC or SiO₂, and no other material's, passivant's or step's energy was checked. r²SCAN's anharmonic X–H stretches were on average 2.6% from 12 measured ones, some of them on free surfaces. That failed our check, as it did no better between like cases than predicting no change. Against 10 measured levels of dangling bonds at Si and SiC under SiO₂, HSE06 was 0.58 eV off on average (28% of the gap). That failed our check, as it did no better between like cases than predicting no change. On Si its +1/0 levels were on average 0.31 eV too low (28%), and its 0/−1 levels 0.13 eV too high (12%). On SiC those of a C adatom over a second-layer C, which may not be the measured centre, were 2.01 eV too high (62%). Against 46 measured levels of main-group defects in bulk crystals, placed in the middle of such stacks' channels, HSE06 gave a value for 43, and was 0.13 eV off on average (7% of the gap). That missed our marks, but beat predicting no change between like cases. Against 24 measured levels of transition metals placed likewise, HSE06 was 0.18 eV off on average (13% of the gap). That passed our check. Against 9 measured levels in insulators, which are less surely assigned, HSE06 gave a value for 7, and was 0.54 eV off on average (8% of the insulator's calculated gap), mostly too low. That missed our marks, but beat predicting no change between like cases. Against 36 measured valence offsets at insulators, HSE06 was 0.73 eV off on average (36% of their size), mostly too low. That missed our marks, but beat predicting no change between like cases. HSE06's isotropic hyperfine couplings were a median of 22% from 9 measured ones. That missed our marks, but beat predicting no change between like cases. For GeO₂ on Ge(001), the HSE06 barrier for holes from Ge into amorphous GeO₂, as a mean over its interfaces, is 0.64 eV (16%) under the median of 3 laboratories' measurements, which span 0.9 eV. "], "members": [{"member": "O", "note": "In HSE06 these two charges are never the lowest together. The stack was built round an H atom at this site, so a larger passivant may have less room than one that was there as the insulator grew. In HSE06 the passivant isn't only a cap, as it also bonds to other atoms: in charge +1, 0 and −1, Ge126. Such a charge's energies aren't those of one bond. With the passivant: In HSE06 these atoms have left their sites in the clean stack, by up to 2.4 Å: in charge +1 and 0, O145. The energies and levels of such a charge include that rearrangement.", "HSE06": 0.3, "HISS": 0.38, "TASK": 0.0, "r²SCAN": 0.1}, {"member": "P in place of the Ge", "HSE06": -0.57, "HISS": -0.43, "TASK": -0.7}, {"member": "Sb in place of the Ge", "HSE06": -1.27, "HISS": -1.27, "TASK": -1.48, "r²SCAN": -1.36}], "agreement": {"margin": 0.05, "HISS against HSE06": {"on_each_member's_sign": {"agree": 3, "disagree": 0}, "on_each_pair's_order": {"agree": 3, "disagree": 0}, "mean_difference": 0.0733, "mean_absolute_difference_as_percent_of_the_mean_size": 10.3, "mean_absolute_difference_in_changes_between_members_as_percent_of_their_mean_size": 8.9}, "TASK against HSE06": {"on_each_member's_sign": {"agree": 2, "disagree": 0, "too_close_to_tell": 1}, "on_each_pair's_order": {"agree": 3, "disagree": 0}, "mean_difference": -0.213, "mean_absolute_difference_as_percent_of_the_mean_size": 29.9, "mean_absolute_difference_in_changes_between_members_as_percent_of_their_mean_size": 10.8}, "r²SCAN against HSE06": {"on_each_member's_sign": {"agree": 2, "disagree": 0}, "on_each_pair's_order": {"agree": 1, "disagree": 0}, "mean_difference": -0.145, "mean_absolute_difference_as_percent_of_the_mean_size": 18.5, "mean_absolute_difference_in_changes_between_members_as_percent_of_their_mean_size": 7.0}}}]}